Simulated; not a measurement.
{"formula": "MnTa2Te6", "space_group": "C2/m", "property": "altermagnetism and spin splitting", "method": {"name": "r²SCAN+rVV10", "program": "dft", "known_error": "Its classing of a given order agreed with a second analysis for all 137 antiferromagnets in our tests, so it is as sure as the calculated order and structure."}, "notes": ["These values belong to the calculated collinear order, which may well not be the real one, and another order would have others.", "In the calculated order, spins are opposed in half of the Mn–Mn pairs at 3.66 Å. The real crystal's pattern can be another.", "The values leave out spin–orbit coupling.", "The remaining notes are on the crystal's structure and ground state.", "r²SCAN+rVV10 can give a metal moments that are too large, or that the real one lacks, and can choose the wrong order."], "caution": "The crystal's structure or ground state is in some doubt; see the notes after the results.", "values": {"is_altermagnet": false, "largest_spin_moment_within_a_sphere_μB": 3.51}, "structure": {"cell": {"a": 14.704, "b": 3.66, "c": 9.34, "beta": 106.9}, "sites": [["Mn", "2a", 0, 0, 0], ["Ta", "4i", 0.3107, 0, 0.6299], ["Te", "4i", 0.0366, 0, 0.3018], ["Te", "4i", 0.3249, 0, 0.3416], ["Te", "4i", 0.3601, 0, 0.9529]], "relaxed_in": "r²SCAN+rVV10", "starting_structure": "a calculated one from the Alexandria database"}, "ground_state": {"method": "r²SCAN+rVV10", "program": "dft", "energy_above_hull_meV_per_atom": 21, "magnetic_order": "antiferromagnetic", "kind_of_order_is_decided_in_this_method": false}, "notes_on_the_results": {"notes": ["It isn't an altermagnet, since a translation takes one spin's atoms to the other's, which makes the two spins' bands the same at every k-point. None of the orders that were searched is one.", "The remaining notes are on the crystal's structure and ground state.", "The magnetic order is undecided, since the lowest states are too close to rank with confidence.", "In its magnetic order, a distortion shifts atoms by up to 0.03 Å, which is averaged out in the structure that is given."]}}